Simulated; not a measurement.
{"formula": "La6NiRu2", "space_group": "C2/m", "property": "orbital make-up of the electronic states", "method": {"name": "r²SCAN, with Löwdin's projections of the states", "program": "our DFT code", "known_error": "In our tests on 61 crystals, our DFT code and VASP agreed within 0.05 eV on a centre and 1 point on a share nine times in ten, but another choice of orbitals often changes a share by 10 to 60% of itself, and typically moves a centre by 0.1 eV, or by 0.3 for an early metal's d and 0.7 for a metal's p."}, "notes": ["Our DFT code projects the states on free atoms' orbitals, made orthogonal by Löwdin's method, and our own script averages over energy, so counts and shares are approximate.", "A shell's centre is the mean energy of the middle 80% of its filled states, over all its element's atoms, and its marks are the means around their 10% and 90% points. Its count includes its share of the bonds, so a formally empty shell has one too.", "Energies are from the Fermi level, and states are counted down to −12 eV, or −17 for La 5d. A shell may have gaps between its marks, so its centre is a mean and needn't be a level. Weight in a distant band can pull a mark far out, and the centre too.", "Densities of states are of both spins, and are converged to about 5%, except beside narrow peaks and in dips. Those at the Fermi level are averaged over about 0.1 eV, so beside a steep edge they take in its tail.", "The rest of the states lies in shells that aren't named, such as most elements' outer s, or in no orbital, as between the atoms. Most metals' empty p shells aren't projected on, so their neighbours' counts and shares take in part of that weight.", "The d shell of La is wide enough to take in part of the neighbours' states, so its weight in the filled states and at the Fermi level can be too high.", "The f shell of La is empty in the free atom, so its count is mixed in from other states, and its weight in the filled states and at the Fermi level depends much on the projection."], "caution": "The crystal's structure or ground state is in some doubt; see the notes after the results.", "structure": {"cell": {"a": 17.151, "b": 4.232, "c": 7.837, "beta": 96.92}, "sites": [["La", "4i", 0.1655, 0, 0.0885], ["La", "4i", 0.1671, 0, 0.5755], ["La", "4i", 0.494, 0, 0.7528], ["Ni", "2a", 0, 0, 0], ["Ru", "4i", 0.3395, 0, 0.6732]], "relaxed_in": "r²SCAN", "starting_structure": "a calculated one from the Alexandria database"}, "values": {"filled_shells": {"La 5d": {"electrons_per_atom": 2.1, "centre_eV": -1.69, "lower_mark_eV": -2.9, "upper_mark_eV": -0.3}, "La 4f": {"electrons_per_atom": 0.2, "centre_eV": -1.76, "lower_mark_eV": -2.6, "upper_mark_eV": -0.4}, "Ni 3d": {"electrons_per_atom": 8.9, "centre_eV": -2.13, "lower_mark_eV": -2.6, "upper_mark_eV": -1.7}, "Ru 4d": {"electrons_per_atom": 7.4, "centre_eV": -2.1, "lower_mark_eV": -2.8, "upper_mark_eV": -1.5}}, "states_at_the_fermi_level_per_eV_per_atom": 0.85, "mean_states_per_eV_per_atom_in_ranges_from_the_fermi_level": {"−1.5 to 0 eV": 0.71, "−0.3 to 0 eV": 0.7, "0 to 0.3 eV": 0.98, "0 to 1.5 eV": 1.29}, "shares_at_the_fermi_level_percent": {"La 5d": 71, "La 4f": 6, "Ru 4d": 5, "Ni 3d": 1, "the rest": 17}, "states_at_the_fermi_level_per_eV_per_atom_of_its_element": {"La 5d": 0.91, "La 4f": 0.071, "Ni 3d": 0.1, "Ru 4d": 0.18}}, "ground_state": {"method": "r²SCAN", "program": "our DFT code", "energy_above_hull_meV_per_atom": 41, "magnetic_order": "ferromagnetic", "kind_of_order_is_decided_in_this_method": false}, "notes_on_the_results": {"notes": ["Within 1.5 eV of the Fermi level the density of states, per eV and atom and averaged over about 0.1 eV, is highest (1.73) at +1.20 eV. Within 1.5 eV of the Fermi level it is lowest (0.48) at −0.45 eV.", "The remaining notes are on the crystal's structure and ground state.", "The magnetic order is undecided, since the lowest states are too close to rank with confidence. DFT often gives a metal weak moments that the real one lacks, so this one's may not be real."]}, "run_times": {"this_property": ["Our DFT code, r²SCAN single point with density of states, 2 runs (9 atoms, 2,304-point k-mesh for the density of states, spin-polarised): 7.8 min (1,183 k-points) and 12 min (405 k-points) on 16 vCPUs (AMD EPYC)."]}}